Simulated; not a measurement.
{"formula": "KAgZrTe3", "space_group": "P2_1/m", "property": "band gap", "method": {"name": "HSE06, without phonons or spin–orbit coupling, but for the values that name the coupling", "program": "dft", "known_error": "In our tests on nine compounds of Cu with an early transition metal, HSE06 was usually too wide, by 0.3 eV on average, and in two such oxides of Ag it was within 0.25."}, "notes": ["The change that spin–orbit coupling makes to the gap is from HSE06 made self-consistent with it.", "Coordinates of k are in the reciprocal axes of the conventional cell.", "The remaining notes are on the crystal's structure and ground state.", "The ground state's two gaps alone don't show whether spin–orbit coupling has inverted the bands."], "values": {"band_gap_eV": 0.58, "gap_type": "indirect", "valence_top_at": "Γ", "conduction_bottom_at": "zone-boundary point k = (0, 0, 0.5)", "least_direct_gap_eV": 0.66, "least_direct_gap_at": "Γ", "band_gap_with_spin_orbit_eV": 0.42, "least_direct_gap_with_spin_orbit_eV": 0.51}, "structure": {"cell": {"a": 8.611, "b": 4.209, "c": 10.765, "beta": 109.82}, "sites": [["K", "2e", 0.2405, 0.25, 0.2052], ["Ag", "2e", 0.4255, 0.25, 0.8999], ["Zr", "2e", 0.803, 0.25, 0.3317], ["Te", "2e", 0.4184, 0.25, 0.6407], ["Te", "2e", 0.7739, 0.25, 0.0603], ["Te", "2e", 0.9424, 0.25, 0.6268]], "relaxed_in": "r²SCAN+rVV10", "starting_structure": "a calculated one, made by putting other elements into a structure from the Materials Project or the Crystallography Open Database and relaxing it with the learned potential PET-OMat"}, "ground_state": {"method": "r²SCAN+rVV10", "program": "dft", "energy_above_hull_meV_per_atom": 0, "band_gap_eV": 0.26, "band_gap_with_spin_orbit_eV": 0.14, "magnetic_order": "none"}, "run_times": {"this_property": ["HSE06 single point with band energies, 9 runs (12 atoms): from 12 s (12 k-points, bands at 5 k-points) to 44 s (50 k-points, bands at 10 k-points) on 16 vCPUs, summing to 3.8 min.", "HSE06 single point, 3 runs (12 atoms): from 7 s (12 k-points) to 26 s (50 k-points) on 16 vCPUs, summing to 58 s.", "HSE06+SOC single point (12 atoms, 30 k-points): 6.5 min on 16 vCPUs (Intel Xeon Platinum 8259CL).", "HSE06+SOC single point with band energies (12 atoms, 30 k-points, bands at 7 k-points): 4.5 min on 32 vCPUs (AMD EPYC).", "Together these used 5.4 vCPU-hours."]}}